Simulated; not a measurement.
{"formula": "Co2FeGe", "space_group": "Fm-3m", "property": "relaxed structure and ground state", "method": {"name": "LAK", "program": "VASP 6.6.1", "in_general": "The crystal is relaxed with density functional theory in VASP, a plane-wave PAW code, using LAK, a meta-GGA functional, with spin. DFT starts from a learned potential's guess (PET-MAD or PET-OMat) where that lies near the starting structure, and from the starting structure too where the guess goes far. A few collinear magnetic orders are tried wherever a moment survives, and the relaxation keeps the starting symmetry unless such an order lowers it. All this is at 0 K, for perfectly ordered crystals, without zero-point energy, spin–orbit coupling, a Hubbard U or long-range dispersion forces. VASP gives the energies, forces and stresses, and our own optimiser moves the atoms and the cell, with the stress corrected for the finite cutoff."}, "values": {"volume_Å3_per_atom": 12.15, "density_g_per_cm3": 8.42, "formation_energy_eV_per_atom": -0.141, "band_gap_eV": 0.0, "magnetic_order": "ferromagnetic", "net_spin_moment_μB_per_formula_unit": 6.0, "largest_atomic_spin_moment_μB": 3.21}, "structure": {"cell": {"a": 5.792}, "sites": [["Co", "8c", 0.25, 0.25, 0.25], ["Fe", "4a", 0, 0, 0], ["Ge", "4b", 0.5, 0.5, 0.5]], "relaxed_in": "LAK", "starting_structure": "a calculated one from the Materials Project", "before_relaxation": {"space_group": "Fm-3m", "cell": {"a": 5.703}, "sites": [["Co", "8c", 0.25, 0.25, 0.25], ["Fe", "4a", 0, 0, 0], ["Ge", "4b", 0.5, 0.5, 0.5]]}}, "notes_on_the_results": {"notes": ["Relaxed Co₂FeGe: space group Fm-3m, 4 atoms in the primitive cell, 12.15 Å³ per atom, 8.42 g/cm³", "Neighbours: Co has 4 Fe at 2.51 Å, 4 Ge at 2.51 Å and 6 Co at 2.90 Å. Fe has 8 Co at 2.51 Å and 6 Ge at 2.90 Å. Ge has 8 Co at 2.51 Å and 6 Fe at 2.90 Å.", "Formation energy: −0.141 eV per atom, from ferromagnetic fcc Co (space group Fm-3m; LAK puts this form 66 meV per atom lower than hcp Co), ferromagnetic bcc Fe (space group Im-3m) and Ge (space group Fd-3m).", "Magnetism: ferromagnetic, with a net moment of 6.00 μB per formula unit (μ₀M = 1.439 T). The moments within atomic spheres, whose radii are about 0.4 of each atom's shortest bond and so grow with it, are Co 1.62, Fe 3.21, Ge 0.03 μB.", "This is the lowest state found from nine collinear starts. On the structure relaxed from parallel spins, rougher runs with fewer k-points give the states these energies in meV per Co or Fe atom, by the share of pairs that are opposed: parallel, 0; 1/4 of Co–Fe at 2.51 Å and 1/3 of Co–Co at 2.90 Å, +173; 1/4 of Co–Fe at 2.51 Å and half of Co–Co at 2.90 Å, +211. With each relaxed and with the full k-points, the best other state of short period lies 194 meV per Co or Fe atom higher. An order that turns over less often, as with two layers up and two down, or unevenly, as with one spin in four, lies closer to parallel spins, at +151 meV per Co or Fe atom with the full k-points, but isn't counted as the best other state. The list leaves out further states, from +347 up.", "Band gap (LAK): none, so it is a metal. The density of states at the Fermi level, averaged over about 0.1 eV, is 0.15 per eV per atom. Its spin polarisation is 100%, in favour of the majority spin. It is a half-metal: the minority spin has a gap of 0.84 eV, with the Fermi level 0.19 eV above the gap's lower edge."]}, "run_times": {"this_calculation": ["VASP, LAK single point, 9 runs (light settings): from 39 s (4 atoms, 5×5×5 k-mesh, spin-polarised) to 8.6 min (8 atoms, 256 k-points, spin-polarised) on 4 vCPUs (Intel Xeon), summing to 36 min.", "VASP, LAK single point, 3 runs (spin-polarised): from 9.7 min (8 atoms, 500 k-points) to 45 min (16 atoms, 240 k-points) on 16 vCPUs (AMD EPYC), summing to 70 min.", "The learned potential PET-OMat, finite-difference Hessian to precondition DFT's relaxation, 6 runs: from 8 s (4 atoms) to 12 s (8 atoms) on 4 vCPUs, summing to 63 s.", "VASP, LAK relaxation (4 atoms, 432 k-points, spin-polarised, 4 steps): 5.0 min on 4 vCPUs (Intel Xeon).", "VASP, LAK relaxation, 5 runs (spin-polarised): from 5.9 min (4 atoms, 13×13×13 k-mesh, 3 steps) to 75 min (16 atoms, 108 k-points, 6 steps) on 16 vCPUs, summing to 2.6 h.", "VASP, LAK single point with band energies (4 atoms, 13×13×13 k-mesh, bands at 114 k-points, spin-polarised): 5.2 min on 16 vCPUs (Intel Xeon).", "Together these used 65 vCPU-hours."]}}